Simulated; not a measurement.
{"formula": "InSiP3", "space_group": "Pnma", "property": "point defect", "of": {"defect": "P vacancy", "site": ["P", "8d", 0.0968, 0.0665, 0.5927]}, "method": {"name": "r²SCAN supercell at one k-point, searched from several starting structures in PBEsol, corrected for its size, and set against HSE06's band edges", "program": "VASP 6.6.1, with our DFT code for the band edges and the permittivity, and pydefect 0.10.1 for the correction"}, "notes": ["Only the nearest neighbours are listed, so longer bonds may be left out."], "caution": "Some of these results are doubtful; see the notes after them.", "values": {"host_band_gap_eV": 0.51, "stable_charges": null, "transition_levels": [{"charges": "0/-1", "above_valence_band_eV": null, "below_conduction_band_eV": null}], "formation_energy_with_fermi_level_at_valence_band_top_eV": {"0": null, "-1": 2.3}, "formation_energy_with_fermi_level_in_mid_gap_eV": 2.05, "growth_for_these_energies": {"favours_the_defect": "most", "chemical_potentials_from_elements_at_0_K_eV": {"P": -0.11}, "in_equilibrium_with": ["the phases into which the crystal would decompose, in its place", "solid SiP₂ from the Materials Project", "solid SiP from the Materials Project"]}, "opposite_growth": {"chemical_potentials_from_elements_at_0_K_eV": {"P": 0.0}, "in_equilibrium_with": ["the phases into which the crystal would decompose, in its place", "elemental P"], "adds_to_formation_energy_eV": 0.11}}, "structure": {"cell": {"a": 6.124, "b": 10.182, "c": 6.58}, "sites": [["In", "4a", 0, 0, 0], ["Si", "4c", 0.0005, 0.25, 0.4199], ["P", "4c", 0.1296, 0.25, 0.1011], ["P", "8d", 0.0968, 0.0665, 0.5927]], "relaxed_in": "r²SCAN", "starting_structure": "a calculated one from the Alexandria database"}, "ground_state": {"method": "r²SCAN", "program": "our DFT code", "energy_above_hull_meV_per_atom": 19, "magnetic_order": "none"}, "notes_on_the_results": {"notes": ["Charges from +3 to −1 were calculated, in a supercell of 80 atoms whose images lie 12.2 Å apart. There, at one mean-value k-point, away from Γ, VASP relaxed 16 defect structures with PBEsol, and then, with r²SCAN, the best at each charge that the defect held. A relaxation stops, often at its first step in the second functional, once it is predicted to gain under 4 meV more in the first or 8 meV in the second, and that gain is counted. One that runs out of steps may have up to 50 meV left. The size correction (after Kumagai and Oba) uses a static permittivity of 19 to 27 by axis. Of two sites it is on the one that is lowest at a charge of +1, by 0.01 eV in PBEsol. Its other charges were started only there, and on another site its levels may differ.", "Aligned by the mean electrostatic potential, HSE06's valence-band top lies 0.19 eV below r²SCAN's, and its conduction-band bottom 0.14 eV above r²SCAN's, whose gap is 0.18 eV with the supercell's settings. Unless it is said below, a deep level stays put while those edges move, so its depth changes by that edge's shift.", "The level (0/−1) isn't settled: at a charge of 0, its hole might trap itself in so polar a crystal, and no distortion that would trap it was calculated.", "At a charge of +1, its nearest P (at first 2.17 Å away) moves about 0.35 Å inwards, its nearest Si (at first 2.26 Å away) moves about 0.1 Å inwards, and its nearest In (at first 2.63 Å away) moves about 0.2 Å outwards. At a charge of −1, one P atom nearby moves 1.0 Å, to lie between two empty sites, and then has 2 Si at 2.42 to 2.49 Å and 3 In at 2.80 to 2.93 Å.", "These energies put the crystal 19 meV per atom above its competing phases of other formulas, which is within the functional's error, so it is taken as level with them, which narrows the chemical potentials' range or fixes them.", "Not every starting structure settled in the search for a distortion that traps an electron at a charge of +1, so a lower state at a charge of 0 may have been missed.", "These further numbers aren't settled. A state at a charge of 0 isn't counted, since a carrier might trap itself more deeply. If it is counted, then by r²SCAN's own states, at +1, 0 and −1, (0/−1) lies 0.18 eV below the conduction-band bottom. The formation energy in mid-gap is then 1.97 eV, under the conditions of growth that favour the defect most.", "The energy at a charge of +1 turns on whether one of its orbitals shifts with a band edge from r²SCAN to HSE06, so neither that nor its levels are settled. Whether a charge more positive than 0 is stable isn't known, since that turns on an energy that this method can't give.", "These numbers aren't settled, and are only for information. The charges that came out stable are +1 and −1. With the Fermi level at the valence-band top, the formation energy came out at 2.03 eV at a charge of +1 and 2.28 eV or less at 0. A bound isn't a run's energy, but that of the next charge with a weakly bound carrier added. Counted from the valence-band top, the runs put the level (+1/−1) at 0.14 eV.", "The remaining notes are on the crystal's structure and ground state.", "In r²SCAN, a gap as narrow as this crystal's is often half the real one, or less."], "on_the_method": {"known_error": "This sort of defect wasn't checked systematically, but donors' levels deeper than 0.1 eV were 0.4 eV from measured ones on average, and anion vacancies' 0.6 eV; formation energies were 0.5 eV off for Schottky and Frenkel pairs, nearly all in halides, and a like calculation of neutral oxygen vacancies was 0.8 eV off."}}, "run_times": {"this_property": ["Our DFT code, r²SCAN single point (20 atoms, 24 k-points): 14 s on 4 vCPUs (Intel Xeon).", "Our DFT code, HSE06 single point with band energies, 3 runs (20 atoms, 54 k-points): from 1.9 min (bands at 2 k-points) to 6.5 min (bands at 14 k-points) on 32 vCPUs (Intel Xeon), summing to 13 min.", "Our DFT code, r²SCAN single point with band energies (20 atoms, 75 k-points, bands at 4 k-points): 19 s on 4 vCPUs (Intel Xeon).", "Our DFT code, r²SCAN DFPT Γ-point phonons, permittivity and Born charges with their ground state (20 atoms, 90 k-points, 360-point k-mesh for the density and further k-points of its own for the field's response): 3.6 min on 16 vCPUs (Intel Xeon).", "pydefect, finite-size charge corrections, 15 runs: 2 to 3 s each on 4 vCPUs, summing to 35 s.", "Its runs, timed or not, include those on the perfect crystal, and any on an element, but not those behind its hull of competing phases."]}}